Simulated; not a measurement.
{"formula": "C19H17NS", "space_group": "P-1", "property": "relaxed structure and formation energy", "method": {"name": "r²SCAN+rVV10", "program": "dft", "known_error": "On molecular and organic crystals with hydrogen in our tests, none with a Hubbard U, it put 14 formation energies 0.1 eV per atom below their measured enthalpies, and made volumes 5% too small, on average. Its competing phases and elements may have used any of our builds. Put on one zero, their energies agreed within 0.13 meV per atom in nine of ten, but about one magnetic run in fifty ended in another state."}, "notes": ["The hull is built from a list of measured and predicted phases of these elements, in the same method. Most of those were relaxed by a learned potential and then loosely by DFT, which in a few left the potential's cell as it was.", "The formation energy leaves out zero-point energy, which matters with so much hydrogen.", "The cohesive energy is relative to free atoms, and not to free molecules.", "An organic compound can lie far above the hull and still keep, since its bonds change only over high barriers.", "The groups are judged by their atoms' distances, and leave out bonds to metals.", "A label such as C1 counts that element's sites, in the structure's order.", "The formation energy is relative to graphite, H₂ molecules, N₂ molecules and orthorhombic S₈.", "Our list of phases has no other structure of this formula, so none was compared.", "In a crystal of molecules, the gap in r²SCAN+rVV10 was typically 35 to 45% narrower than by G₀W₀ in our tests."], "structure": {"cell": {"a": 7.111, "b": 10.383, "c": 10.834, "alpha": 110.22, "beta": 92.97, "gamma": 105.72}, "sites": [["C", "2i", 0.0204, 0.4908, 0.1639], ["C", "2i", 0.0372, 0.3697, 0.0635], ["C", "2i", 0.0919, 0.7661, 0.9579], ["C", "2i", 0.1211, 0.163, 0.7145], ["C", "2i", 0.1223, 0.5218, 0.7532], ["C", "2i", 0.144, 0.384, 0.6508], ["C", "2i", 0.2034, 0.0957, 0.7843], ["C", "2i", 0.2202, 0.3033, 0.7267], ["C", "2i", 0.2326, 0.267, 0.3124], ["C", "2i", 0.2326, 0.7798, 0.8753], ["C", "2i", 0.2466, 0.6588, 0.7726], ["C", "2i", 0.2589, 0.153, 0.2081], ["C", "2i", 0.2888, 0.4184, 0.5564], ["C", "2i", 0.3044, 0.2903, 0.4431], ["C", "2i", 0.3846, 0.1677, 0.8677], ["C", "2i", 0.3965, 0.1938, 0.4612], ["C", "2i", 0.4022, 0.3757, 0.8121], ["C", "2i", 0.414, 0.0823, 0.3503], ["C", "2i", 0.4837, 0.3087, 0.8818], ["H", "2i", 0.0216, 0.8939, 0.3491], ["H", "2i", 0.0625, 0.8198, 0.5404], ["H", "2i", 0.0851, 0.8599, 0.0399], ["H", "2i", 0.1166, 0.5971, 0.1772], ["H", "2i", 0.1483, 0.3811, -0.0002], ["H", "2i", 0.1243, -0.0139, 0.7736], ["H", "2i", 0.1591, 0.3381, 0.2921], ["H", "2i", 0.2067, 0.1357, 0.1057], ["H", "2i", 0.2431, 0.4904, 0.5163], ["H", "2i", 0.3352, 0.8845, 0.8906], ["H", "2i", 0.357, 0.6732, 0.7095], ["H", "2i", 0.3757, 0.6339, 0.0519], ["H", "2i", 0.4357, 0.4774, 0.6166], ["H", "2i", 0.4515, 0.115, 0.9198], ["H", "2i", 0.4578, 0.2064, 0.5598], ["H", "2i", 0.4807, 0.4861, 0.8251], ["H", "2i", 0.4866, 0.0067, 0.3624], ["N", "2i", 0.3482, 0.0612, 0.225], ["S", "2i", 0.107, 0.7126, 0.4465]], "relaxed_in": "r²SCAN+rVV10", "before_relaxation": {"source": "a measured one from the Crystallography Open Database", "space_group": "P-1", "cell": {"a": 7.157, "b": 10.727, "c": 11.057, "alpha": 111.04, "beta": 93.31, "gamma": 104.79}, "sites": [["C", "2i", 0.0111, 0.4836, 0.1612], ["C", "2i", 0.0254, 0.3643, 0.0614], ["C", "2i", 0.1011, 0.7655, 0.9588], ["C", "2i", 0.1154, 0.1696, 0.7056], ["C", "2i", 0.1278, 0.5256, 0.7557], ["C", "2i", 0.1448, 0.3892, 0.6519], ["C", "2i", 0.1942, 0.0998, 0.7705], ["C", "2i", 0.2151, 0.306, 0.7235], ["C", "2i", 0.2312, 0.2699, 0.3172], ["C", "2i", 0.2376, 0.7763, 0.8766], ["C", "2i", 0.2499, 0.6571, 0.7745], ["C", "2i", 0.2557, 0.1578, 0.2135], ["C", "2i", 0.2895, 0.4192, 0.5592], ["C", "2i", 0.3027, 0.2925, 0.4454], ["C", "2i", 0.3724, 0.1647, 0.8538], ["C", "2i", 0.3933, 0.1973, 0.4617], ["C", "2i", 0.3942, 0.3715, 0.8101], ["C", "2i", 0.4085, 0.0879, 0.3518], ["C", "2i", 0.4724, 0.3019, 0.8742], ["H", "2i", 0.0048, 0.8754, 0.3499], ["H", "2i", 0.072, 0.7941, 0.5332], ["H", "2i", 0.0942, 0.8451, 0.0272], ["H", "2i", 0.0948, 0.5706, 0.173], ["H", "2i", 0.12, 0.3717, 0.0081], ["H", "2i", 0.126, 0.0085, 0.7575], ["H", "2i", 0.1676, 0.3292, 0.301], ["H", "2i", 0.2086, 0.1456, 0.1286], ["H", "2i", 0.2512, 0.4815, 0.524], ["H", "2i", 0.3216, 0.8635, 0.8893], ["H", "2i", 0.3405, 0.6656, 0.7188], ["H", "2i", 0.4083, 0.6531, 0.0692], ["H", "2i", 0.4191, 0.4684, 0.6113], ["H", "2i", 0.4249, 0.1171, 0.8958], ["H", "2i", 0.4429, 0.2072, 0.5454], ["H", "2i", 0.4618, 0.4635, 0.8248], ["H", "2i", 0.4684, 0.0253, 0.3649], ["N", "2i", 0.3427, 0.0664, 0.2281], ["S", "2i", 0.1044, 0.6987, 0.4446]]}}, "values": {"formation_energy_eV_per_atom": 0.008, "energy_above_hull_meV_per_atom": 174, "cohesive_energy_eV_per_atom": 5.1, "band_gap_eV": 3.84, "gap_is_direct": false, "least_direct_gap_eV": 3.88, "density_g_per_cm3": 1.36, "volume_Å3_per_atom": 9.38, "magnetic_order": "none", "covalent_groups_of_non_metals_per_formula_unit": {"C19H17NS": 1}, "dimensions_of_bonding": 0, "is_polar": false, "nearest_neighbours_Å": {"C–H": 1.08, "C–N": 1.33, "H–S": 1.35, "C–C": 1.39}, "neighbours": {"C1, C2, C3, C4, C7, C9, C10, C11, C15, C16, C17 and C19": "1 H at 1.08 to 1.09 Å and 2 C at 1.39 to 1.40 Å (C–C–C 119 to 121°)", "C5, C8 and C14": "3 C at 1.39 to 1.53 Å", "C6": "3 C (2 at 1.53 and 1 at 1.55 Å) and 1 S at 1.85 Å", "C12 and C18": "1 H at 1.09 Å, 1 N at 1.33 to 1.34 Å and 1 C at 1.39 Å (N–C–C 124°)", "C13": "2 H at 1.09 Å (108° apart) and 2 C at 1.50 and 1.55 Å (C–C–C 116°)", "H1, H3, H4, H5, H6, H7, H8, H9, H10, H11, H12, H13, H14, H15, H16 and H17": "1 C at 1.08 to 1.09 Å", "H2": "1 S at 1.35 Å", "N": "2 C at 1.33 and 1.34 Å (117° apart)", "S": "1 H at 1.35 Å and 1 C at 1.85 Å"}, "lowest_mixture_of_other_formulas": [{"formula": "CH4", "space_group": "I-43m", "share_of_atoms": 0.428, "formation_energy_eV_per_atom": -0.258, "structure_is_from": "the Materials Project"}, {"formula": "C", "share_of_atoms": 0.414}, {"formula": "(NH4)2S", "space_group": "Fm-3m", "share_of_atoms": 0.109, "formation_energy_eV_per_atom": -0.377, "structure_is_from": "OQMD"}, {"formula": "(NH4)2S5", "space_group": "P2_1/c", "share_of_atoms": 0.049, "formation_energy_eV_per_atom": -0.3, "structure_is_from": "the Materials Project"}], "energy_above_that_mixture_meV_per_atom": 174}, "measured": ["Measured at 173 K: a = 7.157 Å, b = 10.727 Å, c = 11.057 Å, α = 111.04°, β = 93.31° and γ = 104.79° (Inorganic Chemistry, 2002; COD 4318800). The relaxed volume is 5.6% smaller. In the measured cell, the relaxed fractional coordinates put every atom but H within 0.19 Å of its measured place, and every H within 0.35 Å. A measured place of H is often rough, above all where it was found with X-rays, which hardly see H and put it too near the atom that it is bonded to."], "notes_on_the_results": {"notes": ["DFT reaches this structure both by itself and after a learned potential has taken the relaxation's first steps. No distortion of lower symmetry was looked for, except any that an order of spins or orbitals brings, so the crystal may be unstable against one.", "Its volume ends 6% smaller than in the measured structure from which it began. The calculation leaves out thermal and zero-point expansion.", "The strongest bonds, judged by their lengths, form separate C₁₉H₁₇NS groups, and the shortest contact between those is H–H at 2.21 Å. Between atoms other than H it is C–C at 3.32 Å.", "No moments survive from a start with parallel spins.", "The band gap is indirect, from the zone-boundary point k = (0, 0.5, 0) to the zone-boundary point k = (0.5, 0, 0). The least direct gap lies at the zone-boundary point k = (0.5, 0, 0). Here k is in the reciprocal axes of the conventional cell."]}, "run_times": {"relaxation_and_ground_state": ["The learned potential PET-MAD, first guess at the structure, which DFT may not use (76 atoms): 39 s on 4 vCPUs (Intel Xeon).", "r²SCAN+rVV10 single point, 2 runs (76 atoms, 12 k-points, spin-polarised): 13 to 26 s each on 16 vCPUs.", "r²SCAN+rVV10 relaxation, 5 runs (76 atoms): from 21 s (12 k-points, 6 steps) to 42 s (60 k-points, 2 steps) on 16 vCPUs, summing to 2.5 min.", "r²SCAN+rVV10 single point with band energies, 3 runs (76 atoms, 16 k-points): from 14 s (bands at 30 k-points) to 50 s (bands at 65 k-points) on 16 vCPUs, summing to 85 s.", "Together these used 75 vCPU-minutes."]}}